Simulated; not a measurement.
{"material": "Fm-3m Th(111) on P2₁/m MoTe₂(001)", "family": "joints between two conductors", "design": {"substrate": "MoTe2 P2_1/m", "film": "Th", "fit": 1}, "method": "One abrupt interface between two stoichiometric slabs in vacuum, at 0 K, with the film strained to the substrate. Indices are on the axes of each space group's standard setting. Each crystal was relaxed beforehand in r²SCAN+rVV10 in VASP. The learned potential PET-MAD ranked its faces and endings, and with D3 chose the arrangement, and but for magnetic metals and some other magnets set the film's thinning and inner displacements and each slab's far face, which DFT holds as they are. r²SCAN+rVV10 in our DFT code (PAW, 480 eV, dipole correction) relaxed up to 6 Å on each side of the interface, and the same atoms of each slab alone, for up to three pairs of endings. The values are those of the pair with the highest work of separation less the cost of its two cuts, which is the potential's less what the bare slabs gain in DFT.", "check_against_measurements": {"summary": "The works were compared with published values for 30 pairs. The 6 pairs of solid elements, whose values rest on estimated surface energies, were 0.27 J/m² off (root mean square), but the 24 of a metal on a carbide, nitride or boride, mostly measured as liquid drops and then raised by 28% (the median by which the solid metals' calculated surface energies exceed their liquids' measured surface tensions), were 1.3 J/m² too high on average, and their differences hardly beat predicting none (1.15 against 1.26 J/m²). The work functions of 41 faces, nearly all of elements, were 0.31 eV off, and 0.11 eV too low on average. Works between other compounds, and the distance, are unchecked. About a fifth of the library was added after this comparison: most of its magnets, ordered alloys and semimetals, every crystal of over 24 atoms, and those with Pr, Nd or a noble gas.", "properties": {"work of separation": {"bar": "missed, with an error in a change of 1.18 J/m², against a bar of 0.45 and 1.44 for predicting no change", "least_change_taken_as_resolved": "1.45 J/m²"}, "contact potential": {"bar": "missed, with an error in a change of 0.41 eV, against a bar of 0.30 and 0.82 for predicting no change", "least_change_taken_as_resolved": "0.45 eV"}}}, "warnings": ["Nothing tests how far the two crystals would react in time, or whether this interface could be grown. Other faces, endings or oxygen contents can give very different values."], "caution": "Some of these results are doubtful; see the notes after them.", "substrate": {"formula": "MoTe2", "space_group": "P2_1/m", "lattice_lengths_A": [6.331, 3.497, 14.167], "face": "(001)", "cells_in_the_ending": 1, "outer_planes_before_relaxing": "Te, Te at 0.6 Å, Mo₂ at 2.1 Å", "on_the_relaxed_bare_face": "each element's outermost atom lies at a depth of 0.0 Å for Te and 1.9 Å for Mo", "bare_work_function_eV": 4.77}, "film": {"formula": "Th", "space_group": "Fm-3m", "lattice_lengths_A": [5.022, 5.022, 5.022], "face": "(111)", "cells_in_the_ending": 1, "outer_planes_before_relaxing": "Th, Th at 2.9 Å", "note": "The lattice lengths are the unstrained crystal's, and the bare levels the strained film's.", "bare_work_function_eV": 3.6}, "fit": "4 cells of Th(111) on 2 of MoTe₂(001), with [1-10] along [010], in 44.3 Å² and 40 atoms; the film is strained by +2.9% and −1.5% in the plane and +0.8% along its normal", "values": {"work_of_separation_J_per_m2": 1.76, "shortest_distance_across_A": 3.15, "contact_potential_eV": -1.17}, "standard_errors": {"contact_potential_eV": 0.02}, "definitions": {"work_of_separation_J_per_m2": "The energy to part the interface into two relaxed slabs, with the film still strained.", "shortest_distance_across_A": "The shortest distance between an atom of the substrate and one of the film.", "contact_potential_eV": "The film's work function less the substrate's, on the bare faces that join.", "standard_errors": "Rough allowances for tied endings, a field in a slab, charge in r²SCAN's bands or a semimetal's gap on the k-mesh. They aren't statistical, and leave out the method's own error."}, "search": ["the learned potential PET-MAD, with D3's dispersion, relaxed 32 placings of 2 pairs of endings, and has a work of separation of 1.97 J/m² for this one", "MoTe₂ ends, before relaxing and in one cell of its face, in Te, Te at 0.6 Å, Mo₂ at 2.1 Å"], "other_endings": ["in the same DFT with MoTe₂ ending in another arrangement of the same planes, which ranks 0.00 J/m² behind: contact potential −1.14 eV and work of separation 1.76 J/m², with a bare work function of 4.74 eV for MoTe₂ and Th–Te nearest across (its joined cell's furthest atom, of Mo, moved 0.40 Å)", "another pair of endings ties with the first, in this ranking or in the potential's alone, so its values could have come first"], "bonding": "shortest distance across 3.15 Å (Th–Te, the film's atom first); contacts within 1.17 times their covalent radii and 0.7 Å of both atoms' shortest: Th–Te 27.1 per nm² at 3.15–3.54 Å", "structure": {"cell_A": [[-6.995, 0.0, 0.0], [-3.497, -6.331, 0.0], [0.0, 0.0, 35.84]], "symbols": "Te Te Mo Mo Te Te Te Te Mo Mo Te Te Te Te Mo Mo Te Te Te Te Mo Mo Te Te Th Th Th Th Th Th Th Th Th Th Th Th Th Th Th Th", "substrate_atoms": 24, "positions_from_the_learned_potential_A": [[-6.12, -1.29, 7.06], [-4.37, -4.43, 7.63], [-4.37, -1.95, 9.01], [-6.12, -6.0, 9.21], [-6.12, -3.53, 10.56], [-4.37, -0.33, 11.16], [-4.37, -4.2, 14.04], [-6.09, -1.01, 14.62], [-6.02, -3.47, 16.03], [-4.49, -5.9, 16.11], [-4.34, -1.95, 17.64], [-6.1, -5.15, 18.11], [-2.62, -1.29, 7.06], [-7.87, -4.43, 7.63], [-7.87, -1.95, 9.01], [-9.62, -6.0, 9.21], [-2.62, -3.53, 10.56], [-0.87, -0.33, 11.16], [-7.86, -4.11, 14.13], [-2.65, -1.07, 14.53], [-2.71, -3.5, 16.02], [-7.74, -5.86, 16.13], [-7.88, -2.0, 17.6], [-9.62, -5.26, 17.99], [-4.36, -5.56, 28.78], [-2.62, -0.59, 26.04], [-4.39, -1.8, 23.26], [-2.61, -3.01, 20.25], [-7.86, -5.56, 28.78], [-6.11, -0.59, 26.04], [-7.9, -1.81, 23.26], [-6.11, -2.94, 20.31], [-2.62, -2.4, 28.78], [-4.36, -3.76, 26.04], [-6.16, -4.94, 23.26], [-4.37, -6.31, 20.46], [-6.11, -2.4, 28.78], [-7.86, -3.76, 26.04], [-9.66, -4.93, 23.25], [-7.88, -6.29, 20.46]], "relaxed_positions_A": [[-6.12, -1.29, 7.06], [-4.37, -4.43, 7.63], [-4.37, -1.95, 9.01], [-6.12, -6.0, 9.21], [-6.12, -3.53, 10.56], [-4.37, -0.33, 11.16], [-4.4, -4.1, 14.2], [-6.1, -0.89, 14.82], [-6.04, -3.38, 16.2], [-4.51, -5.77, 16.29], [-4.34, -1.87, 17.82], [-6.11, -5.02, 18.28], [-2.62, -1.29, 7.06], [-7.87, -4.43, 7.63], [-7.87, -1.95, 9.01], [-9.62, -6.0, 9.21], [-2.62, -3.53, 10.56], [-0.87, -0.33, 11.16], [-7.86, -4.03, 14.29], [-2.64, -0.97, 14.7], [-2.72, -3.41, 16.18], [-7.71, -5.75, 16.3], [-7.89, -1.89, 17.78], [-9.61, -5.13, 18.16], [-4.37, -5.73, 29.14], [-2.62, -0.76, 26.39], [-4.36, -1.79, 23.56], [-2.61, -2.94, 20.55], [-7.87, -5.73, 29.14], [-6.12, -0.76, 26.39], [-7.86, -1.79, 23.56], [-6.11, -2.89, 20.6], [-2.62, -2.56, 29.14], [-4.37, -3.92, 26.39], [-6.11, -4.96, 23.55], [-4.36, -6.17, 20.66], [-6.12, -2.56, 29.14], [-7.87, -3.92, 26.39], [-9.61, -4.96, 23.55], [-7.86, -6.16, 20.67]], "largest_force_eV_per_A": 0.076}, "notes_on_the_results": {"warnings": ["MoTe₂ has few states at its Fermi level, which its faces, strain or doping can therefore move, and it's calculated without spin–orbit coupling."]}, "run_times": ["structure search with the learned potential PET-MAD and D3 (40 atoms): 101 s on 16 vCPUs (AMD EPYC).", "r²SCAN+rVV10 relaxation of a slab in our DFT code, 4 runs (24 to 40 atoms): 42 to 562 s each on 16 vCPUs (Intel Xeon).", "r²SCAN+rVV10 single point of a slab in our DFT code, 4 runs (24 to 40 atoms): 94 to 543 s each on 16 vCPUs (Intel Xeon).", "r²SCAN+rVV10 relaxation of a slab in our DFT code (16 atoms): 350 s on 16 vCPUs (Intel Xeon).", "r²SCAN+rVV10 single point of a slab in our DFT code (16 atoms): 281 s on 16 vCPUs (Intel Xeon)."]}